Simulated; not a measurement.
{"formula": "HI", "space_group": "C2/c", "property": "Bader charges", "method": {"name": "r²SCAN+rVV10, with Bader's analysis of the density", "program": "our DFT code", "known_error": "In our tests on over 100 crystals, our DFT code's and VASP's mean charges of an element differed by 0.01 e in the median, and by about 0.3 e at most, in perchlorates, where our DFT code's match a calculation with all the electrons."}, "notes": ["A Bader charge is not an oxidation state: in a salt it's usually smaller, and in an alloy it also counts how the atoms share the space.", "Our own script averages the atoms' charges, and gives any maximum of the density on a bond between two like atoms of a non-metal or metalloid to those atoms.", "The values leave out spin–orbit coupling.", "The remaining notes are on the crystal's structure and ground state.", "In a crystal of molecules, the gap in r²SCAN+rVV10 was typically 35 to 45% narrower than by G₀W₀ in our tests.", "With spin–orbit coupling a gap in r²SCAN+rVV10 is usually too narrow, so it needn't be nearer the real one than the gap without."], "values": {"mean_charges_e": {"H": -0.02, "I": 0.02}, "mean_basin_volumes_Å3": {"H": 7.6, "I": 47.8}}, "structure": {"cell": {"a": 11.668, "b": 11.6, "c": 8.788, "beta": 131.62}, "sites": [["H", "8f", 0.0831, 0.1479, 0.4852], ["H", "8f", 0.1471, 0.4103, 0.4982], ["I", "8f", 0.0202, 0.2466, 0.0197], ["I", "8f", 0.2529, 0.0116, 0.9987]], "relaxed_in": "r²SCAN+rVV10", "starting_structure": "a measured one, of the deuterated compound, from the Crystallography Open Database"}, "ground_state": {"method": "r²SCAN+rVV10", "program": "our DFT code", "energy_above_hull_meV_per_atom": 12, "magnetic_order": "none"}, "run_times": {"this_property": ["Our DFT code, r²SCAN+rVV10 single point with Bader charges (16 atoms, 5×5×5 k-mesh): 17 s on 16 vCPUs (AMD EPYC)."]}}